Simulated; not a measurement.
{"formula": "Ti2Nb3Sn2", "space_group": "C2/m", "property": "optical response and colour of a metal", "method": {"name": "r²SCAN", "program": "dft", "known_error": "In our tests on 21 metals, its reflectance near 633 nm missed the measured one by 4 percentage points in the median, but by 19 to 28 in copper, TiN and AuAl₂, and in an earlier test by 38 in VN."}, "notes": ["The spectrum is that of independent particles, without local fields or spin–orbit coupling. The free electrons' damping isn't calculated, but taken as 0.1 eV. The transitions between bands are smeared by 0.1 eV, and their lifetimes, which would smooth peaks and dips, are left out.", "A reflectance is a flat surface's at normal incidence, and the colour is that of its mirror reflection in daylight. They and ε are means over polarisations. The film is free-standing and has that mean ε, and the sunlight is AM1.5G. The sphere is far smaller than the wavelength, and a value for a range is a mean over photon energy. The dip is the lowest clear local minimum from 390 to 750 nm, and its place is only rough.", "The lowest plasmon is taken as the first energy at which ε₁ rises through zero with an ε₂ under 2, or under 5 if that zero is sharp. The strongest peak of energy loss can lie far higher. Over 8 eV ε₁ often grazes zero, so the plasmon can be many eV wide, and another zero could have counted. Its energy hasn't been tested against measurement."], "structure": {"cell": {"a": 10.036, "b": 3.566, "c": 7.324, "beta": 95.54}, "sites": [["Ti", "4i", 0.1441, 0, 0.4222], ["Nb", "2a", 0, 0, 0], ["Nb", "4i", 0.3004, 0, 0.8653], ["Sn", "4i", 0.4169, 0, 0.2817]], "relaxed_in": "r²SCAN", "starting_structure": "a calculated one from the Alexandria database"}, "values": {"unscreened_plasma_energy_of_free_electrons_eV": 2.61, "least_unscreened_plasma_energy_over_polarisations_eV": 2.24, "polarisation_of_plasmon_and_onset": "in the direction in which the crystal conducts best", "lowest_plasmon_eV": 18.42, "interband_onset_eV": null, "reflectance_percent": {"450 nm": 51, "550 nm": 53, "633 nm": 56, "650 nm": 56}, "permittivity_at_633_nm": {"ε1": 2.4, "ε2": 25}, "dip_in_reflectance": {"wavelength_nm": 410, "reflectance_percent": 48}, "interband_ε2": {"0.5 eV": 68, "0.75 eV": 53, "1 eV": 38, "1.25 eV": 34, "1.5 eV": 31, "2 eV": 25, "3 eV": 17, "5 eV": 11}, "colour_CIELAB": {"L*": 78, "a*": 1, "b*": 2, "C*": 3}, "sunlight_absorbed_by_an_opaque_piece_percent": 43, "daylight_through_a_10_nm_film_percent": 20, "width_of_hyperbolic_range_eV": 0.0, "absorption_of_a_small_sphere_in_water_um2_per_um3": {"400 to 700 nm": 12, "700 to 1350 nm": 4.2}, "mean_interband_ε2_from_800_to_2500_nm": 43}, "ground_state": {"method": "r²SCAN", "program": "dft", "energy_above_hull_meV_per_atom": 65, "magnetic_order": "none"}, "notes_on_the_results": {"notes": ["The free electrons' plasma energy is 2.61 eV (3.0 along b, 2.6 at 43° from a and 2.2 at 38° from c). The plasmon is given for light polarised in the direction in which the crystal conducts best. That polarisation's ε₁ first rises through zero at 0.39 eV, but with an ε₂ of 97 that is too damped to count as a plasmon. The lowest zero that is sharp, or has little loss, is the plasmon at 18.42 eV.", "For light polarised in the direction in which the crystal conducts best, the ε₂ of the transitions between bands is already over 1 at 0.3 eV, the lowest energy that is looked at, so no onset is given. A clear window, in which it stays under 1 just above the plasmon, is looked for only where the plasmon lies under 5 eV.", "At 633 nm, depending on the polarisation, the reflectance runs from 55 to 57%, a contrast of 2 points.", "The absorption of a small sphere of it in water has no strong, clear peak between 0.5 and 5 eV, but rises to 47 μm² per μm³ by 5 eV. The sphere's plasmon needs ε₁ near −3.5 and a small ε₂.", "From 0.38 eV to 1.04 eV, ε₁ is negative for one polarisation and positive for another, and that is the widest of several such stretches. But to count as hyperbolic it has to be larger in size than ε₂ in both, and no such range is 0.05 eV wide. Within that stretch it comes nearest at 0.42 eV, where ε is −11 + 98i at 39° from c and 8.0 + 60i at 33° from a."]}, "run_times": {"this_property": ["r²SCAN single point with independent-particle optics (7 atoms, 480 k-points, 240-point k-mesh for the optics, 110 bands, k·p interpolation between the k-points): 1.8 min on 4 vCPUs (AMD EPYC)."]}}